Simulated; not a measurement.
{"material": "amorphous Si₇₃B₂₇ oxide", "family": "silicate glasses and oxynitrides", "design": {"base": "Si", "second": "B", "second_percent": 27, "third": null, "third_percent": 0, "fourth": null, "fourth_percent": 0, "nitrogen": 0}, "nominal_atomic_percent": {"B": 9.42, "O": 65.1, "Si": 25.48}, "method": "One cell of this glass, which learned potentials quenched from the melt and DFT then relaxed. One cell's values scatter about the glass's. Springs kept the hot anions from pairing. So fast a quench leaves more disorder than a real glass has, and the composition may really crystallise or unmix. VASP then calculated the cells in r²SCAN+rVV10 at one k-point, without spin. A cell counts as relaxed if no force is over 0.15 eV/Å. A learned potential proposes how the ions follow a strain or a field, and directions in which it slides are pinned. That can leave one cell's modulus a fifth too high. The moduli are Voigt's averages, an upper bound. Neighbours are counted within 1.32 times the cation's usual distance to its three nearest anions, and their means are over the cations. The mean bond length averages each kind of bond's median. The formation energy is from the elements' crystals and molecules, whose runs had their own cutoff and k-meshes, with no correction. The electrons' responses are plain r²SCAN's. The spectrum is of independent electrons on a finer mesh, with the empty bands raised by HSE06's shift. Tauc's line is fitted where α is 30,000 to 200,000 per cm, and no gap is given where it ends well below the cells' lowest transitions. The index is at 633 nm, from ε∞ in a finite field, with that spectrum's dispersion.", "check_against_measurements": {"summary": "Against measurements on dense films and bulk glasses of oxides and oxynitrides, this method's mean error, and its root-mean-square error in a change, were: density 1% low and 5% (45 cases); Young's modulus 18% low and 21% (29 cases); index 1% high and 3% (34 cases); dielectric constant κ 3% low and 37% (76 cases); Tauc gap 13% low and 23% (31 cases, and 1 with no value). Over amorphous materials of all sorts, they were 1% high and 2% for 50 bond lengths, and 1% high and 13% for 53 coordination numbers. No formation energy or thermal conductivity was compared.", "properties": {"density": {"bar": "met", "least_change_taken_as_resolved": "12%"}, "Young's modulus": {"bar": "missed, with an error in a change of 21% (23% among films), against a bar of 11% and 64% for predicting no change", "least_change_taken_as_resolved": "26%"}, "refractive index": {"bar": "missed, with an error in a change of 4.1% among films, against a bar of 3.5% and 19% for predicting no change", "least_change_taken_as_resolved": "7%"}, "dielectric constant κ": {"bar": "missed, with an error in a change of 37% (45% among films), against a bar of 15% and 90% for predicting no change", "least_change_taken_as_resolved": "45%"}, "Tauc gap": {"bar": "missed, with an error in a change of 23%, against a bar of 9% and 39% for predicting no change", "least_change_taken_as_resolved": "26%"}, "mean bond length": {"bar": "missed, with an error in a change of 2.7% among films, against a bar of 2% and 22% for predicting no change", "least_change_taken_as_resolved": "4%"}, "mean coordination number": {"bar": "missed, with an error in a change of 13% (15% among films), against a bar of 10% and 69% for predicting no change", "least_change_taken_as_resolved": "17%"}}}, "atoms_in_the_cell": {"B": 10, "O": 67, "Si": 26}, "density_g_per_cm3": 2.215, "youngs_modulus_gpa": 58.533, "mean_coordination": 3.694, "mean_bond_length_angstrom": 1.564, "formation_energy_ev_per_atom": -2.835, "static_dielectric_constant": 3.854, "refractive_index": 1.482, "tauc_gap_ev": 7.89, "bulk_modulus_gpa": 32.088, "shear_modulus_gpa": 24.471, "electronic_dielectric_constant": 2.172, "hse06_gap_between_levels_at_gamma_ev": 7.062, "failures": [], "structure_from_the_learned_potential": {"cubic_cell_side_angstrom": 11.282, "positions_angstrom": {"B": [[8.405, 2.803, 10.249], [0.224, 10.353, 8.991], [4.252, 8.952, 4.23], [10.406, 3.116, 7.019], [0.53, 10.99, 3.843], [4.26, 7.076, 8.821], [1.674, 4.538, 0.424], [1.411, 3.889, 7.898], [8.708, 3.743, 5.274], [4.151, 7.254, 2.394]], "O": [[0.767, 5.269, 1.137], [1.44, 3.187, 0.314], [1.094, 9.799, 3.486], [0.299, 10.038, 0.644], [10.248, 8.796, 4.692], [0.5, 0.043, 5.15], [1.107, 7.338, 3.928], [2.223, 4.136, 6.828], [0.061, 3.713, 7.822], [1.994, 4.978, 4.386], [11.118, 7.635, 10.899], [4.154, 1.039, 3.208], [9.445, 5.505, 1.045], [1.779, 0.746, 1.102], [3.966, 5.75, 8.792], [3.818, 9.219, 5.488], [7.857, 7.872, 5.023], [2.804, 5.074, 11.126], [8.398, 2.467, 4.764], [2.728, 2.95, 2.485], [8.332, 8.421, 9.17], [9.144, 9.236, 0.308], [0.237, 6.099, 6.042], [10.363, 7.879, 7.55], [8.35, 2.637, 0.266], [5.84, 11.175, 1.494], [6.768, 9.733, 10.788], [0.917, 0.237, 8.962], [1.019, 2.654, 4.979], [3.668, 3.019, 4.934], [5.694, 0.855, 10.297], [3.392, 1.178, 9.111], [6.143, 5.963, 4.02], [4.828, 7.625, 9.953], [8.578, 10.78, 4.509], [4.261, 8.075, 1.317], [2.995, 10.286, 7.694], [8.459, 2.994, 9.048], [1.076, 6.705, 8.67], [4.304, 5.901, 2.237], [8.626, 1.268, 2.496], [1.613, 8.264, 6.621], [3.946, 7.762, 3.642], [10.56, 1.773, 6.712], [2.022, 3.884, 9.098], [4.58, 3.415, 9.716], [5.296, 3.544, 2.975], [2.428, 7.917, 10.751], [4.207, 10.015, 10.949], [3.864, 1.953, 0.374], [6.786, 5.126, 1.562], [5.055, 9.853, 3.592], [10.664, 8.174, 2.182], [1.965, 1.293, 6.912], [7.577, 7.198, 0.144], [3.988, 7.847, 7.731], [10.293, 3.291, 1.998], [0.959, 9.225, 9.155], [8.62, 9.59, 6.766], [10.813, 5.341, 3.47], [10.409, 1.102, 0.55], [8.228, 6.89, 2.773], [9.466, 3.872, 6.4], [10.167, 10.277, 8.764], [6.512, 0.808, 3.932], [8.314, 4.968, 4.724], [11.225, 0.44, 2.865]], "Si": [[0.686, 5.898, 4.478], [3.388, 4.537, 9.677], [10.617, 8.744, 0.687], [2.247, 3.677, 5.297], [8.001, 6.183, 1.335], [1.085, 7.802, 9.886], [0.508, 7.22, 7.194], [5.63, 10.782, 11.221], [3.936, 8.412, 11.061], [7.921, 8.625, 10.724], [8.768, 9.272, 5.187], [10.664, 4.865, 1.914], [3.091, 8.891, 6.881], [9.424, 2.086, 1.379], [7.694, 6.423, 4.237], [9.361, 9.029, 8.08], [0.279, 0.236, 1.267], [5.409, 0.038, 3.043], [4.418, 1.855, 10.144], [8.102, 1.024, 4.011], [0.66, 1.416, 5.961], [5.629, 5.107, 2.719], [0.108, 8.523, 3.579], [2.354, 0.39, 8.199], [2.449, 2.195, 1.081], [4.029, 2.636, 3.409]]}}, "structure_relaxed_by_dft": {"cubic_cell_side_angstrom": 11.271, "positions_angstrom": {"B": [[8.578, 2.697, 10.137], [0.199, 10.352, 8.995], [4.255, 8.942, 4.247], [10.346, 3.108, 7.075], [0.525, 10.993, 3.844], [4.246, 7.091, 8.818], [1.688, 4.535, 0.426], [1.384, 3.907, 7.911], [8.714, 3.731, 5.261], [4.148, 7.24, 2.408]], "O": [[0.778, 5.265, 1.137], [1.453, 3.18, 0.311], [1.11, 9.806, 3.489], [0.293, 10.022, 0.626], [10.262, 8.783, 4.695], [0.476, 0.064, 5.148], [1.134, 7.337, 3.909], [2.184, 4.155, 6.826], [0.039, 3.713, 7.851], [2.001, 4.981, 4.377], [11.082, 7.618, 10.882], [4.142, 1.018, 3.249], [9.443, 5.511, 1.035], [1.794, 0.733, 1.107], [3.979, 5.758, 8.796], [3.795, 9.234, 5.491], [7.871, 7.856, 5.007], [2.824, 5.071, 11.125], [8.434, 2.452, 4.739], [2.718, 2.932, 2.5], [8.298, 8.436, 9.158], [9.118, 9.22, 0.319], [0.227, 6.107, 6.02], [10.323, 7.875, 7.539], [8.412, 2.647, 0.165], [5.816, 11.173, 1.506], [6.728, 9.705, 10.811], [0.9, 0.247, 8.994], [0.996, 2.663, 4.982], [3.65, 3.014, 4.95], [5.69, 0.848, 10.293], [3.371, 1.186, 9.134], [6.15, 5.933, 4.019], [4.807, 7.653, 9.95], [8.599, 10.764, 4.452], [4.221, 8.068, 1.33], [2.96, 10.296, 7.696], [8.725, 2.771, 8.929], [1.061, 6.702, 8.648], [4.316, 5.888, 2.235], [8.598, 1.284, 2.442], [1.577, 8.286, 6.61], [3.955, 7.746, 3.662], [10.527, 1.772, 6.735], [2.029, 3.9, 9.097], [4.59, 3.413, 9.706], [5.284, 3.519, 2.98], [2.402, 7.911, 10.741], [4.168, 10.022, 10.963], [3.878, 1.964, 0.393], [6.792, 5.093, 1.565], [5.085, 9.831, 3.617], [10.663, 8.174, 2.185], [1.934, 1.312, 6.931], [7.556, 7.176, 0.13], [3.943, 7.855, 7.732], [10.287, 3.292, 1.983], [0.927, 9.217, 9.15], [8.604, 9.599, 6.736], [10.805, 5.351, 3.46], [10.423, 1.103, 0.526], [8.205, 6.893, 2.754], [9.429, 3.875, 6.415], [10.134, 10.279, 8.748], [6.523, 0.808, 3.929], [8.334, 4.948, 4.678], [11.203, 0.436, 2.851]], "Si": [[0.694, 5.904, 4.463], [3.402, 4.542, 9.67], [10.598, 8.73, 0.686], [2.229, 3.683, 5.301], [7.99, 6.168, 1.322], [1.061, 7.793, 9.871], [0.483, 7.224, 7.178], [5.601, 10.771, 11.227], [3.902, 8.414, 11.066], [7.894, 8.614, 10.718], [8.772, 9.265, 5.16], [10.659, 4.87, 1.907], [3.06, 8.904, 6.878], [9.43, 2.091, 1.34], [7.701, 6.405, 4.224], [9.325, 9.035, 8.062], [0.29, 0.227, 1.256], [5.407, 0.03, 3.064], [4.419, 1.857, 10.146], [8.116, 1.026, 3.976], [0.631, 1.431, 5.973], [5.628, 5.08, 2.72], [0.131, 8.524, 3.576], [2.328, 0.409, 8.217], [2.452, 2.188, 1.088], [4.017, 2.618, 3.428]]}}, "run_times": ["melt and quench on the learned potential PET-MAD-S 1.6 (with VASP's single points, to correct its pressure) (103 atoms): 7,369 s on 4 vCPUs (AMD EPYC).", "r²SCAN+rVV10 relaxation in VASP, 6 runs (98 to 103 atoms): 267 to 592 s each on 16 vCPUs (AMD EPYC, Intel Xeon).", "r²SCAN response to a field in VASP, 4 runs (98 to 103 atoms): 655 to 1,531 s each on 16 vCPUs (AMD EPYC, Intel Xeon).", "r²SCAN response to a field in VASP (again, by damped steps, as the Born charges had missed their sum rule), 3 runs (98 to 103 atoms): 1,503 to 2,003 s each on 16 vCPUs (AMD EPYC, Intel Xeon).", "r²SCAN+rVV10 force constants in VASP, 4 runs (98 to 103 atoms): 392 to 739 s each on 16 vCPUs (AMD EPYC, Intel Xeon).", "r²SCAN+rVV10 elastic constants in VASP, 6 runs (98 to 103 atoms): 740 to 1,042 s each on 16 vCPUs (AMD EPYC, Intel Xeon).", "HSE06 levels in VASP, 4 runs (98 to 103 atoms): 130 to 225 s each on 16 vCPUs (AMD EPYC).", "r²SCAN optical spectrum in VASP, 4 runs (98 to 103 atoms): 430 to 717 s each on 16 vCPUs (AMD EPYC, Intel Xeon).", "melt and quench on the learned potential PET-MAD-S 1.6, 5 runs (98 to 103 atoms): 2,999 to 7,600 s each on 4 vCPUs (AMD EPYC, Intel Xeon)."]}